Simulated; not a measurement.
{"formula": "CuH4P2O6", "space_group": "P2_1/c", "property": "refractive index and optical absorption", "method": {"name": "r²SCAN by independent particles, moved to HSE06's gap, without excitons, local fields, phonons or spin–orbit coupling", "program": "dft", "known_error": "We have no test on magnets, and in our tests on 54 other crystals with direct gaps over 1.2 eV, it missed the refractive index measured below the gap by 3% on average."}, "notes": ["The onsets share the error of HSE06's gap. In our tests on nine magnetic oxides of copper, HSE06's gap was always wider than the measured one, by 1.4 eV on average.", "The remaining notes are on the crystal's structure and ground state.", "r²SCAN binds monovalent Cu in oxides too weakly against divalent Cu and the metal, by about 0.1 eV for each Cu atom in our test against measurement. So it makes Cu₂O unstable against CuO and Cu, though the real one is stable.", "r²SCAN can choose the wrong magnetic order, or give one to a crystal that really has none."], "caution": "Some of these results are doubtful; see the notes after them.", "structure": {"cell": {"a": 7.506, "b": 9.961, "c": 7.426, "beta": 99.48}, "sites": [["Cu", "4e", 0.1932, 0.0823, 0.0701], ["H", "4e", 0.0115, 0.6212, 0.9195], ["H", "4e", 0.255, 0.6482, 0.3426], ["H", "4e", 0.3748, 0.0861, 0.4662], ["H", "4e", 0.4743, 0.6806, 0.633], ["P", "4e", 0.0362, 0.7034, 0.7734], ["P", "4e", 0.453, 0.0683, 0.7712], ["O", "4e", 0.027, 0.6161, 0.6031], ["O", "4e", 0.1011, 0.1843, 0.2537], ["O", "4e", 0.236, 0.7464, 0.3228], ["O", "4e", 0.3142, 0.0074, 0.877], ["O", "4e", 0.356, 0.1253, 0.585], ["O", "4e", 0.4007, 0.0316, 0.26]], "relaxed_in": "r²SCAN", "starting_structure": "a measured one from the Crystallography Open Database"}, "values": {"refractive_index_at_long_wavelengths": 1.59, "electronic_permittivity": 2.54, "refractive_index_at_589_nm": 1.61, "refractive_index_at_589_nm_by_polarisation": {"along b": 1.6, "at 47° from a": 1.61, "at 37° from c": 1.62}, "birefringence_at_long_wavelengths": 0.022, "birefringence_at_589_nm": 0.024, "abbe_number": 49, "onset_of_direct_absorption_at_1_per_μm_eV": 4.47, "onset_above_band_gap_eV": 0.0, "onset_of_direct_absorption_at_10_per_μm_eV": 4.58, "direct_absorption_at_589_nm_per_μm": 0, "efficiency_of_an_ideal_solar_cell_0.5_μm_thick_by_direct_absorption_percent": 0.0}, "ground_state": {"method": "r²SCAN", "program": "dft", "energy_above_hull_meV_per_atom": 98, "magnetic_order": "antiferromagnetic"}, "notes_on_the_results": {"notes": ["Every transition is moved up by 2.69 eV, which makes the least direct gap 4.47 eV, as in HSE06. That is also its band gap.", "The transition across r²SCAN's least direct gap is weak: its Kane energy 2|p|²/m is 0.06 eV, as a mean over polarisations. That is summed over the 2 transitions within about 0.03 eV of the lowest. No transition at that point up to 3.0 eV higher has a mean Kane energy of 1 eV.", "The polarisations' onsets lie close together: their spread, from where one reaches 1 per μm to where all do, is 0.08 eV.", "Up to 11 eV, the mean ε₂, smoothed by 0.1 eV, has peaks of 0.85 at 4.7 eV, 0.81 at 6.3 eV and 0.58 at 7.0 eV.", "The shift exceeds the gap that it corrects, so the strength of the absorption near the edge is uncertain. Where that absorption is strong, the index is uncertain too, even at long wavelengths. In a magnet one shift for all transitions is crude, and those within an ion's own shell, which colour many such crystals, are missing.", "The remaining notes are on the crystal's structure and ground state.", "Without a U, the gap in r²SCAN of a compound with moments on an open d shell can be several times too narrow."]}, "run_times": {"this_property": ["HSE06 single point with band energies (104 atoms, 4 k-points, bands at 6 k-points, spin-polarised): 2.1 min on 32 vCPUs (AMD EPYC).", "r²SCAN single point with independent-particle optics (104 atoms, 40 k-points, 534 bands, k·p interpolation between the k-points, spin-polarised): 5.3 min on 16 vCPUs (AMD EPYC).", "r²SCAN single point with independent-particle optics (104 atoms, 40 k-points, 1 k-point for the optics, 136 empty bands, spin-polarised): 5.2 min on 16 vCPUs (AMD EPYC).", "Together these used 3.9 vCPU-hours."]}}